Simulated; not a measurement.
{"formula": "CsTlAs", "space_group": "C2/m", "property": "orbital make-up of the electronic states", "method": {"name": "r²SCAN+rVV10, with Löwdin's projections of the states", "program": "our DFT code", "known_error": "In our tests on 61 crystals, our DFT code and VASP agreed within 0.05 eV on a centre and 1 point on a share nine times in ten, but another choice of orbitals often changes a share by 10 to 60% of itself, and typically moves a centre by 0.1 eV, or by 0.3 for an early metal's d and 0.7 for a metal's p."}, "notes": ["Our DFT code projects the states on free atoms' orbitals, made orthogonal by Löwdin's method, and our own script averages over energy, so counts and shares are approximate.", "A shell's centre is the mean energy of the middle 80% of its filled states, over all its element's atoms, and its marks are the means around their 10% and 90% points. Its count includes its share of the bonds, so a formally empty shell has one too.", "Energies are from the valence-band top, and states are counted down to −17 eV. A shell may have gaps between its marks, so its centre is a mean and needn't be a level. Weight in a distant band can pull a mark far out, and the centre too.", "The shares of the highest filled and the lowest empty state are means over any states that are degenerate with them. Those within 0.3 eV can differ, since a flatter band nearby can outweigh that state.", "The rest of the states lies in shells that aren't named, such as most elements' outer s, or in no orbital, as between the atoms. Most metals' empty p shells aren't projected on, so their neighbours' counts and shares take in part of that weight.", "The empty d shell of Cs isn't projected on, so the other atoms' shares take in part of that weight.", "These states are calculated without spin–orbit coupling, which would split Cs 5p and Tl 6p."], "caution": "The crystal's structure or ground state is in some doubt; see the notes after the results.", "structure": {"cell": {"a": 13.242, "b": 7.769, "c": 4.578, "beta": 108.57}, "sites": [["Cs", "4i", 0.1846, 0, 0.6825], ["Tl", "4g", 0, 0.2796, 0], ["As", "4i", 0.4036, 0, 0.3625]], "relaxed_in": "r²SCAN+rVV10", "starting_structure": "a calculated one from the Open Quantum Materials Database"}, "values": {"filled_shells": {"Cs 5p": {"electrons_per_atom": 5.9, "centre_eV": -9.96, "lower_mark_eV": -10.3, "upper_mark_eV": -9.6}, "Tl 6s": {"electrons_per_atom": 1.7, "centre_eV": -5.82, "lower_mark_eV": -7.9, "upper_mark_eV": -2.2}, "Tl 6p": {"electrons_per_atom": 1.5, "centre_eV": null, "lower_mark_eV": null, "upper_mark_eV": -0.8}, "As 4s": {"electrons_per_atom": 1.7, "centre_eV": -10.36, "lower_mark_eV": -12.9, "upper_mark_eV": -6.8}, "As 4p": {"electrons_per_atom": 3.7, "centre_eV": -2.42, "lower_mark_eV": -7.1, "upper_mark_eV": -0.6}}, "shares_within_0.3_eV_of_the_valence_band_top_percent": {"As 4p": 77, "Tl 6p": 12, "Tl 6s": 3, "the rest": 8}, "shares_within_0.3_eV_of_the_conduction_band_bottom_percent": {"Tl 6p": 51, "As 4p": 12, "As 4s": 8, "Tl 6s": 1, "the rest": 27}, "shares_of_the_highest_filled_state_percent": {"As 4p": 92, "Tl 6s": 2, "the rest": 6}, "shares_of_the_lowest_empty_state_percent": {"Tl 6p": 45, "As 4s": 16, "As 4p": 5, "Tl 6s": 1, "the rest": 32}}, "ground_state": {"method": "r²SCAN+rVV10", "program": "our DFT code", "energy_above_hull_meV_per_atom": 15, "magnetic_order": "none"}, "notes_on_the_results": {"notes": ["Part of Tl 6p lies far down, among the s bands, which pull its lower mark down to −11.2 eV, and can pull its centre too, which comes out at −3.09 eV, so neither is given as a value.", "The highest energy at which Cs 5p holds most of the states is −9.77 eV, and the next band begins 0.70 eV above that.", "The remaining notes are on the crystal's structure and ground state.", "In r²SCAN+rVV10, a gap as narrow as this crystal's is often half the real one, or less."]}, "run_times": {"this_property": ["Our DFT code, r²SCAN+rVV10 single point with density of states (6 atoms, 175 k-points, 1,053-point k-mesh for the density of states): 36 s on 16 vCPUs (Intel Xeon)."]}}